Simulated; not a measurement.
{"formula": "LaPtAg2", "space_group": "Cmcm", "property": "optical response and colour of a metal", "method": {"name": "r²SCAN", "program": "dft", "known_error": "In our tests on 21 metals, its reflectance near 633 nm missed the measured one by 4 percentage points in the median, but by 19 to 28 in copper, TiN and AuAl₂, and in an earlier test by 38 in VN."}, "notes": ["The spectrum is that of independent particles, without local fields or spin–orbit coupling. The free electrons' damping isn't calculated, but taken as 0.1 eV. The transitions between bands are smeared by 0.1 eV, and their lifetimes, which would smooth peaks and dips, are left out.", "A reflectance is a flat surface's at normal incidence, and the colour is that of its mirror reflection in daylight. They and ε are means over polarisations. The film is free-standing and has that mean ε, and the sunlight is AM1.5G. The sphere is far smaller than the wavelength, and a value for a range is a mean over photon energy.", "r²SCAN puts the filled d bands of Ag too high, so any transitions from them begin too low, in a true metal by some tenths of an eV. r²SCAN misplaces the f levels of La, so the transitions from or to them are unreliable.", "The lowest plasmon is taken as the first energy at which ε₁ rises through zero with an ε₂ under 2, or under 5 if that zero is sharp. The strongest peak of energy loss can lie far higher. Over 8 eV ε₁ often grazes zero, so the plasmon can be many eV wide, and another zero could have counted. Its energy hasn't been tested against measurement."], "structure": {"cell": {"a": 4.465, "b": 9.999, "c": 7.792}, "sites": [["La", "4c", 0, 0.0768, 0.25], ["Pt", "4c", 0, 0.786, 0.25], ["Ag", "8f", 0, 0.3656, 0.0557]], "relaxed_in": "r²SCAN", "starting_structure": "a calculated one from the Alexandria database"}, "values": {"unscreened_plasma_energy_of_free_electrons_eV": 3.76, "least_unscreened_plasma_energy_over_polarisations_eV": 2.28, "polarisation_of_plasmon_and_onset": "along c", "lowest_plasmon_eV": 8.19, "interband_onset_eV": null, "reflectance_percent": {"450 nm": 46, "550 nm": 51, "633 nm": 55, "650 nm": 55}, "permittivity_at_633_nm": {"ε1": -1.6, "ε2": 18}, "interband_ε2": {"0.5 eV": 41, "0.75 eV": 31, "1 eV": 30, "1.25 eV": 22, "1.5 eV": 22, "2 eV": 17, "3 eV": 11, "5 eV": 6.4}, "plasmonic_quality_−ε1/ε2_at_633_nm": 0.09, "colour_CIELAB": {"L*": 77, "a*": 2, "b*": 6, "C*": 6}, "sunlight_absorbed_by_an_opaque_piece_percent": 45, "daylight_through_a_10_nm_film_percent": 30, "width_of_hyperbolic_range_eV": 0.0, "absorption_of_a_small_sphere_in_water_um2_per_um3": {"400 to 700 nm": 19, "700 to 1350 nm": 6.1}, "mean_interband_ε2_from_800_to_2500_nm": 28}, "ground_state": {"method": "r²SCAN", "program": "dft", "energy_above_hull_meV_per_atom": 77, "magnetic_order": "none"}, "notes_on_the_results": {"notes": ["The free electrons' plasma energy is 3.76 eV (4.0 along a, 2.3 along b and 4.6 along c). The plasmon is given for light polarised along c, where the crystal conducts best. That polarisation's ε₁ first rises through zero at 3.52 eV, but with an ε₂ of 6.6 that is too damped to count as a plasmon. The lowest zero that is sharp, or has little loss, is the plasmon at 8.19 eV.", "For light polarised along c, the ε₂ of the transitions between bands is already over 1 at 0.3 eV, the lowest energy that is looked at, so no onset is given. A clear window, in which it stays under 1 just above the plasmon, is looked for only where the plasmon lies under 5 eV.", "At 633 nm, by axis, ε is −5.8 + 21i along a, 6.8 + 17i along b and −5.8 + 16i along c. Depending on the polarisation, it reflects 60% along a, 47% along b and 58% along c, a contrast of 14 points by the unrounded values.", "The absorption of a small sphere of it in water has no strong, clear peak between 0.5 and 5 eV, but rises to 71 μm² per μm³ by 5 eV. The sphere's plasmon needs ε₁ near −3.5 and a small ε₂.", "From 0.3 eV, the lowest energy that is looked at, to 3.92 eV, ε₁ is negative for one polarisation and positive for another, and that is the widest of several such stretches. But to count as hyperbolic it has to be larger in size than ε₂ in both, and no such range is 0.05 eV wide. Within that stretch it comes nearest at 2.78 eV, where ε is −3.8 + 10i along a, 4.6 + 12i along b and −1.5 + 9.1i along c."]}, "run_times": {"this_property": ["r²SCAN single point with independent-particle optics (8 atoms, 400 k-points, 200-point k-mesh for the optics, 152 bands, k·p interpolation between the k-points): 1.9 min on 4 vCPUs (AMD EPYC)."]}}